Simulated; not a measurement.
{"formula": "Fe5Co6Ge", "space_group": "Immm", "property": "orbital make-up of the electronic states", "method": {"name": "r²SCAN, with Löwdin's projections of the states", "program": "our DFT code", "known_error": "In our tests on 61 crystals, our DFT code and VASP agreed within 0.05 eV on a centre and 1 point on a share nine times in ten, but another choice of orbitals often changes a share by 10 to 60% of itself, and typically moves a centre by 0.1 eV, or by 0.3 for an early metal's d and 0.7 for a metal's p."}, "notes": ["Our DFT code projects the states on free atoms' orbitals, made orthogonal by Löwdin's method, and our own script averages over energy, so counts and shares are approximate.", "A shell's centre is the mean energy of the middle 80% of its filled states, over all its element's atoms, and its marks are the means around their 10% and 90% points. Its count includes its share of the bonds, so a formally empty shell has one too.", "Energies are from the Fermi level, and states are counted down to −12 eV, or −17 for Ge 4s and Ge 4p. A shell may have gaps between its marks, so its centre is a mean and needn't be a level. Weight in a distant band can pull a mark far out, and the centre too.", "Densities of states are of both spins, and are converged to about 5%, except beside narrow peaks and in dips. Those at the Fermi level are averaged over about 0.1 eV, so beside a steep edge they take in its tail.", "The rest of the states lies in shells that aren't named, such as most elements' outer s, or in no orbital, as between the atoms. Most metals' empty p shells aren't projected on, so their neighbours' counts and shares take in part of that weight.", "The remaining notes are on the crystal's structure and ground state.", "r²SCAN puts the magnetic metals Cr, Fe and Co too low in energy beside many of their compounds, so one that has been made can seem unstable, most of all where that element is among its competing phases.", "r²SCAN can give a metal moments that are too large, or that the real one lacks, and can choose the wrong order."], "structure": {"cell": {"a": 4.028, "b": 5.689, "c": 12.088}, "sites": [["Fe", "2a", 0, 0, 0], ["Fe", "4i", 0, 0, 0.3329], ["Fe", "4j", 0.5, 0, 0.1669], ["Co", "4h", 0, 0.2543, 0.5], ["Co", "8l", 0, 0.2475, 0.1684], ["Ge", "2d", 0.5, 0, 0.5]], "relaxed_in": "r²SCAN", "starting_structure": "a calculated one from the Alexandria database"}, "values": {"filled_shells": {"Fe 3d": {"electrons_per_atom": 6.6, "centre_eV": -3.64, "lower_mark_eV": -5.6, "upper_mark_eV": -1.9}, "Co 3d": {"electrons_per_atom": 7.8, "centre_eV": -2.92, "lower_mark_eV": -5.1, "upper_mark_eV": -1.4}, "Ge 4s": {"electrons_per_atom": 1.5, "centre_eV": -10.16, "lower_mark_eV": -11.6, "upper_mark_eV": -4.0}, "Ge 4p": {"electrons_per_atom": 3.5, "centre_eV": -4.87, "lower_mark_eV": -7.4, "upper_mark_eV": -1.4}}, "states_at_the_fermi_level_per_eV_per_atom": 0.26, "mean_states_per_eV_per_atom_in_ranges_from_the_fermi_level": {"−1.5 to 0 eV": 0.44, "−0.3 to 0 eV": 0.2, "0 to 0.3 eV": 0.47, "0 to 1.5 eV": 1.12}, "shares_at_the_fermi_level_percent": {"Fe 3d": 43, "Co 3d": 23, "Ge 4p": 7, "Ge 4s": 1, "the rest": 25}, "states_at_the_fermi_level_per_eV_per_atom_of_its_element": {"Fe 3d": 0.27, "Co 3d": 0.12, "Ge 4s": 0.038, "Ge 4p": 0.23}}, "ground_state": {"method": "r²SCAN", "program": "our DFT code", "energy_above_hull_meV_per_atom": 5, "magnetic_order": "ferromagnetic"}, "notes_on_the_results": {"notes": ["Within 1.5 eV of the Fermi level the density of states, per eV and atom and averaged over about 0.1 eV, is highest (1.99) at +1.35 eV. Within 1.5 eV of the Fermi level it is lowest (0.16) at −0.50 eV."]}, "run_times": {"this_property": ["Our DFT code, r²SCAN single point with density of states (12 atoms, 9×9×9 k-mesh, 17×17×17 k-mesh for the density of states, spin-polarised): 2.4 min on 16 vCPUs (AMD EPYC)."]}}